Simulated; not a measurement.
{"formula": "Mg(OH)2", "space_group": "P-3m1", "property": "the optical frequencies, with the atoms that move in each", "method": {"name": "lattice dynamics at Γ, starting from the crystal as relaxed in PBE", "program": "our DFT code", "run_in": "PBE", "as_run": ["Our DFT code calculated the vibrations at Γ by perturbation theory in PBE, for the relaxed crystal."], "in_general": "The harmonic frequencies at the zone centre of the primitive cell are calculated in the ground state's own method and magnetic order, for a metal or an insulator. They leave out the longitudinal shift, anharmonicity and the rest of the zone, so they can't show that a crystal is stable. Against 15 or more crystals' measurements, r²SCAN's and HSE06's highest frequency was typically 2 or 3% off, more if soft. Our DFT code gives the force constants, or VASP the forces on displaced atoms, from which our own scripts take them. The scripts impose the crystal's symmetry and the acoustic sum rule, and find the modes."}, "notes": ["Our DFT code calculated the vibrations at Γ by perturbation theory in PBE, for the relaxed crystal."], "values": {"lowest_optical_vibration_at_Γ_in_cm⁻¹": 264, "highest_vibration_at_Γ_without_the_longitudinal_shift_in_cm⁻¹": 3734}, "structure": {"cell": {"a": 3.191, "c": 4.832}, "sites": [["Mg", "1a", 0, 0, 0], ["O", "2d", "1/3", "2/3", 0.2153], ["H", "2d", "1/3", "2/3", 0.4157]], "relaxed_in": "PBE", "starting_structure": "a measured one from the Crystallography Open Database"}, "notes_on_the_results": {"notes": ["Optical vibrations at Γ in cm⁻¹, each with the element that has the largest share of its kinetic energy: 264 (×2, 99% O), 345 (×2, 58% Mg), 424 (×2, 92% H), 432 (94% O), 469 (58% Mg), 763 (×2, 99% H), 3694 (94% H), 3734 (94% H). In a polar crystal these are the transverse frequencies.", "Each element's frequency in cm⁻¹, if one of its atoms moved in every primitive cell, all in step, with the other atoms held, as a root mean square over sites and directions: Mg 299, O 596 and H 2141. That leaves out the forces between an atom and its own copies, the nearest 3.2 Å away, so an atom that moved alone could be far faster. The root mean square of all the frequencies at Γ, with the three acoustic ones as zero, is 1412 cm⁻¹."]}, "run_times": {"this_calculation": ["Our DFT code, PBE DFPT Γ-point phonons with their ground state (5 atoms, 240 k-points): 7 s on 4 vCPUs (Intel Xeon)."]}}